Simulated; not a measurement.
{"formula": "Ba2HI2F", "space_group": "P-4m2", "property": "lattice thermal conductivity", "of": {"temperature_K": 600}, "method": {"name": "the phonons' Boltzmann equation with three-phonon, four-phonon and isotope scattering, and wave-like tunnelling between branches, on forces from r²SCAN+rVV10", "program": "The DFT code, phono3py 4.13 and FourPhonon 1.3, with our own scripts for the force constants", "known_error": "In our test of r²SCAN near 300 K on 7 crystals with such strongly damped phonons, it was typically a factor of 1.4 from the measured value, and mostly too low. None of those was a metal or a magnet, or held hydrogen."}, "notes": ["The crystal is taken as perfectly ordered, and any mixing of its elements on one kind of site, as in a solid solution, would usually lower the conductivity, and greatly if their masses differ widely.", "The conductivity is a mean over directions, for the perfect lattice as it is at 0 K, whether or not that survives to this temperature.", "The force constants were fitted to the forces in 156 randomly displaced supercells, with Born charges found by perturbation theory with r²SCAN.", "The strongest bonds set the cubic forces' share, which says little of a loosely held atom.", "The carriers' medians are weighted by the heat that each mode carries, and that of the free path needn't be the product of the other two. These medians follow whichever modes still carry the heat, so more scattering can raise them.", "Branches are counted from the lowest at each wavevector.", "The phonons' mesh has 2,025 wavevectors, and a listed mode's share of the heat is that of all its equivalent wavevectors together. The modes nearest Γ also stand for the longer waves that the mesh misses, so their shares, and those of the lowest frequencies, depend on the mesh. The four-phonon rates are sampled at random, so the lifetime and share of a mode that is scattered mostly that way can be far off.", "Tunnelling between branches is in the conductivity, and is left out of the shares of the heat and of the medians.", "Hydrogen's zero-point motion is large, and its effect on the force constants is left out. In our test, r²SCAN gave LiH 1.5 times its measured conductivity, and NaH 3 times a pressed pellet's.", "Wavevectors q are in the reciprocal axes of the conventional cell.", "The values leave out spin–orbit coupling.", "The remaining notes are on the crystal's structure and ground state.", "The gap of a halide in r²SCAN+rVV10 is typically 25 to 35% too narrow, by our tests.", "With spin–orbit coupling a gap in r²SCAN+rVV10 is usually too narrow, so it needn't be nearer the real one than the gap without."], "caution": "Some of these results are doubtful; see the notes after them.", "values": {"conductivity_W_per_m_K": 1.0, "conductivity_by_axis_W_per_m_K": {"a": 1.2, "b": 1.2, "c": 0.68}, "isotopically_pure_conductivity_W_per_m_K": 1.0, "conductivity_in_100_nm_grains_W_per_m_K": 0.91, "conductivity_by_axis_within_one_100_nm_grain_W_per_m_K": {"a": 1.1, "b": 1.1, "c": 0.63}, "frequency_below_which_heat_is_carried_in_100_nm_grains_cm-1": {"50%": 50, "90%": 86}, "percent_of_heat_by_the_lowest_three_branches_in_100_nm_grains": 60, "lattice_thermal_diffusivity_mm2_per_s": 0.72, "isochoric_heat_capacity_MJ_per_m3_K": 1.39, "heat_carriers": {"median_free_path_nm": 5.9, "median_speed_km_per_s": 1.6, "median_lifetime_ps": 3.5, "percent_of_heat_capacity_that_carries_half_the_heat": 3.8}, "frequency_below_which_heat_is_carried_cm-1": {"50%": 48, "90%": 84}, "percent_of_heat_by_frequency_cm-1": {"0 to 10": 3, "10 to 20": 10, "20 to 30": 13, "30 to 40": 14, "40 to 50": 14, "50 to 60": 9, "60 to 70": 13, "70 to 80": 11, "80 to 90": 7, "90 to 100": 3, "over 100": 4}, "percent_of_heat_by_branch": {"1": 20, "2": 20, "3": 23, "4": 6, "5": 10, "6": 7, "7 to 18": 14}, "modes_that_carry_the_most_heat": [{"branch": 3, "at": "q = (1/15, 0, 0)", "equivalent_wavevectors": 4, "frequency_cm-1": 16, "speed_km_per_s": 3.3, "lifetime_ps": 33, "percent_of_heat": 3.6}, {"branch": 3, "at": "q = (1/15, 0, 1/9)", "equivalent_wavevectors": 8, "frequency_cm-1": 22, "speed_km_per_s": 3.3, "lifetime_ps": 11, "percent_of_heat": 2.0}, {"branch": 3, "at": "q = (2/15, 1/15, 1/9)", "equivalent_wavevectors": 16, "frequency_cm-1": 40, "speed_km_per_s": 3.1, "lifetime_ps": 4.4, "percent_of_heat": 1.1}, {"branch": 3, "at": "q = (1/15, 1/15, 1/9)", "equivalent_wavevectors": 8, "frequency_cm-1": 28, "speed_km_per_s": 3.4, "lifetime_ps": 6.0, "percent_of_heat": 1.0}, {"branch": 2, "at": "q = (1/15, 0, 0)", "equivalent_wavevectors": 4, "frequency_cm-1": 11, "speed_km_per_s": 2.2, "lifetime_ps": 19, "percent_of_heat": 1.0}, {"branch": 1, "at": "q = (1/15, 0, 0)", "equivalent_wavevectors": 4, "frequency_cm-1": 10, "speed_km_per_s": 2.0, "lifetime_ps": 24, "percent_of_heat": 1.0}, {"branch": 2, "at": "q = (1/15, 0, 1/9)", "equivalent_wavevectors": 8, "frequency_cm-1": 14, "speed_km_per_s": 2.1, "lifetime_ps": 12, "percent_of_heat": 0.9}, {"branch": 3, "at": "q = (2/15, 0, 1/9)", "equivalent_wavevectors": 8, "frequency_cm-1": 35, "speed_km_per_s": 3.1, "lifetime_ps": 6.5, "percent_of_heat": 0.9}], "heat_capacity_weighted_anharmonic_linewidth_percent_of_frequency": 8.0, "that_linewidth_without_four_phonon_scattering_percent": 5.1, "cubic_forces_at_classical_thermal_displacements_percent_of_harmonic": 28, "four_phonon_percent_of_heat_carrying_phonons_scattering": 27, "tunnelling_percent_of_conductivity": 12}, "structure": {"cell": {"a": 4.689, "c": 7.743}, "sites": [["Ba", "2g", 0, 0.5, 0.1703], ["H", "1a", 0, 0, 0], ["I", "2g", 0, 0.5, 0.6567], ["F", "1b", 0.5, 0.5, 0]], "relaxed_in": "r²SCAN+rVV10", "starting_structure": "a calculated one from the Open Quantum Materials Database"}, "ground_state": {"method": "r²SCAN+rVV10", "program": "dft", "energy_above_hull_meV_per_atom": 0, "magnetic_order": "none"}, "notes_on_the_results": {"notes": ["The conductivity would be 45% higher without four-phonon scattering, and 1% lower in the relaxation-time approximation.", "Our own correction for the longest sound waves, which phono3py's mesh samples poorly, gives 5% of the conductivity.", "The grains' walls are taken to scatter every phonon. The conductivity in grains includes 0.13 W/(m K) of tunnelling, which was calculated again with the walls' scattering added to the modes' widths. The values by axis within one grain include tunnelling.", "Tunnelling isn't calculated again for the mean values without four-phonon scattering and with one isotope of each element, but is held at 0.12 W/(m K).", "By the fitted force constants, the lowest optical mode at Γ is 67 cm⁻¹, moving the atoms mostly perpendicular to c, with 66% of its kinetic energy on I and 34% on Ba; and the lowest mode of the waves that double the cell, at Z, is 34 cm⁻¹, moving the atoms mostly perpendicular to c, with 64% of its kinetic energy on Ba and 31% on I. Under 40 cm⁻¹ the fit can be off by tens of cm⁻¹, and can hide a weak instability. A mode can be low because its atoms are heavy, so these shares needn't show which atom is held most loosely.", "At 600 K its phonons are strongly damped. Heat then also shifts their frequencies, which is left out, and can change the value by a third or more.", "A separate calculation of its harmonic spectrum, by frozen waves, found no imaginary mode at its own wavevectors."]}, "run_times": {"this_property": ["Drawing of randomly displaced supercells: 2 s on 4 vCPUs (AMD EPYC).", "r²SCAN+rVV10 single point, 134 runs: from 7 s (18 atoms, 6 k-points) to 36 s (30 atoms, 6 k-points) on 4 vCPUs (Intel Xeon), summing to 39 min.", "r²SCAN+rVV10 single point, 26 runs (30 atoms): from 7 s (8 k-points) to 17 s (2×2×2 k-mesh) on 16 vCPUs, summing to 4.5 min.", "r²SCAN DFPT permittivity and Born charges with their ground state (6 atoms, 75 k-points, further k-points of its own for the field's response): 19 s on 4 vCPUs (Intel Xeon).", "phono3py and FourPhonon, phonon Boltzmann transport with three-phonon scattering and randomly sampled four-phonon processes, after a fit of force constants to given forces (6 atoms, 2,025 three-phonon q-points): 3.7 min on 16 vCPUs (AMD EPYC).", "Together these used 4.8 vCPU-hours."]}}